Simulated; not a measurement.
{"formula": "Cu2CdSnTe3S", "space_group": "Cm", "property": "point defect", "of": {"defect": "Cu vacancy"}, "method": {"name": "HSE06 supercell at one k-point, with the atoms held where r²SCAN+rVV10 left them after a search in PBEsol, and corrected for its size", "program": "VASP 6.6.1, with our DFT code for the band gap and the permittivities, and pydefect 0.10.1 for the correction"}, "notes": ["A shallow level's depth isn't the hybrid's own, since the model takes its mass and permittivity from the study in r²SCAN.", "The remaining notes are on the crystal's structure and ground state.", "The ground state's two gaps alone don't show whether spin–orbit coupling has inverted the bands.", "r²SCAN+rVV10 puts Cu's and Ag's filled d levels too high, so such a compound's gap is typically 0.6 to 1.1 eV too narrow, and can close."], "caution": "Some of these results are doubtful; see the notes after them.", "structure": {"cell": {"a": 8.544, "b": 8.569, "c": 7.3, "beta": 125.2}, "sites": [["Cu", "4b", 0, 0.2241, 0], ["Cd", "2a", 0.4687, 0, 0.4588], ["Sn", "2a", 0.0053, 0, 0.4693], ["Te", "2a", 0.6062, 0, 0.1873], ["Te", "4b", 0.1336, 0.25, 0.763], ["S", "2a", 0.101, 0, 0.2046]], "relaxed_in": "r²SCAN+rVV10", "starting_structure": "a calculated one from the Open Quantum Materials Database"}, "values": {"host_band_gap_eV": 0.73, "stable_charges": [0, -1], "transition_levels": [{"charges": "0/-1", "above_valence_band_eV": 0.03, "below_conduction_band_eV": 0.69, "kind": "shallow acceptor"}]}, "ground_state": {"method": "r²SCAN+rVV10", "program": "our DFT code", "energy_above_hull_meV_per_atom": 32, "magnetic_order": "none"}, "notes_on_the_results": {"notes": ["Charges from +1 to −1 were calculated, in a supercell of 48 atoms whose images lie 11.3 Å apart. There, at one mean-value k-point, away from Γ, VASP relaxed six defect structures with PBEsol, and then, with r²SCAN+rVV10, the best at each charge that the defect held. A relaxation stops, often at its first step in the second functional, once it is predicted to gain under 4 meV more in the first or 8 meV in the second, and that gain is counted. One that runs out of steps may have up to 50 meV left. The size correction (after Kumagai and Oba) uses a static permittivity of 12.5 to 14.3 by axis, from our DFT code's perturbation theory with r²SCAN. That functional gives this crystal a direct gap of only 0.22 eV, so the permittivity is a rough one, from a coarse k-mesh that avoids the points of high symmetry.", "VASP then ran HSE06 on two of the defect's structures and on the perfect cell, with the atoms held. Those are the states that were stable in r²SCAN or might become so, and the hybrid hasn't tested any other charge. The valence-band top is the perfect cell's highest level, moved by r²SCAN's step from its k-point to the true top, and the gap of 0.7 eV is HSE06's by our DFT code. These values leave out spin–orbit coupling, which narrows the ground state's gap by 0.08 eV.", "As the Fermi level rises through the gap, the defect's charge goes from 0 to −1. (0/−1) is shallow: no deeper state of its hole was found, and a hydrogen-like model with a calculated band mass of 0.45 free-electron masses binds it by roughly 0.033 eV. No positive state was found to be stable in the gap.", "Counting from the valence-band top, the study from r²SCAN+rVV10's energies, in the same gap, has (0/−1) shallow, about 0.033 eV from the valence-band top by a hydrogen-like model.", "At a charge of −1, its nearest S (at first 2.28 Å away) moves about 0.05 Å outwards, and its 3 nearest Te (at first 2.57 to 2.62 Å away) move about 0.15 Å inwards.", "In HSE06 some of the charge is in a band at a charge of 0, so that state is left out.", "These further numbers aren't settled. A state at a charge of 0 isn't counted, since some of the charge is in a band. If it is counted, then by HSE06's own states, at 0 and −1, (0/−1) lies 0.01 eV inside the valence band. The energy of so spread a hole depends on the cell. At its one k-point, the perfect crystal's highest filled level lies 0.21 eV below the valence-band top, and the hole gains up to 0.10 eV by exchange with itself."], "on_the_method": {"known_error": "This sort of defect wasn't checked systematically, but donors' levels deeper than 0.1 eV were 0.3 eV from measured ones on average, and anion vacancies' 0.5 eV."}}, "run_times": {"this_property": ["Our DFT code, r²SCAN single point, 2 runs (8 atoms): 8 s (45 k-points) and 16 s (180 k-points) on 4 vCPUs (AMD EPYC).", "Our DFT code, r²SCAN single point with band energies (8 atoms, 5×5×5 k-mesh, bands at 172 k-points): 20 s on 16 vCPUs (AMD EPYC).", "Our DFT code, r²SCAN single point with band energies, 2 runs (8 atoms, 5×5×5 k-mesh): 13 s (bands at 10 k-points) and 15 s (bands at 15 k-points) on 4 vCPUs (AMD EPYC).", "Our DFT code, HSE06 single point with band energies, 2 runs (8 atoms, 75 k-points): 96 s (bands at 5 k-points) and 2.2 min (bands at 3 k-points) on 16 vCPUs.", "Our DFT code, HSE06 single point (8 atoms, 75 k-points): 1.9 min on 16 vCPUs (Intel Xeon).", "Our DFT code, r²SCAN single point with band energies (8 atoms, 100 k-points, bands at 4 k-points): 23 s on 4 vCPUs (Intel Xeon 6975P-C).", "Our DFT code, r²SCAN DFPT permittivity and Born charges with their ground state (8 atoms, 45 k-points): 7.6 min on 4 vCPUs (AMD EPYC 9R45).", "Our DFT code, r²SCAN DFPT Γ-point phonons with their ground state (8 atoms, 45 k-points): 41 min on 4 vCPUs (Intel Xeon 6975P-C).", "pydefect, finite-size charge corrections, 6 runs: 1 to 3 s each on 4 vCPUs, summing to 11 s.", "Its runs, timed or not, include those on the perfect crystal, and the semilocal search for the defect's structures."]}}